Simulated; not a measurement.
{"formula": "YAlO3", "space_group": "P6_3/mmc", "property": "an insulator's quasiparticle gap, as photoemission measures it", "method": {"name": "a repeat of G₀W₀, starting from the crystal as relaxed in r²SCAN", "program": "VASP 6.6.1", "settings": {"start": "r²SCAN"}, "as_run": ["G₀W₀ was repeated only on a coarser k-mesh and with the smaller bases, with no estimate of the repeat's own error. The corrections for finer meshes and for the largest basis are our DFT code's in both results, and are unchecked."], "by_quantity": ["band gap, least direct gap: G₀W₀ from r²SCAN"], "the_first_calculation_in_general": "One step of many-body perturbation theory corrects a starting functional's band edges for screened exchange and correlation. Excitons, phonons and spin–orbit coupling, which usually lower absorption edges, are left out. Started from r²SCAN it averaged 0.1 eV above 24 simple solids' measured gaps, and started from HSE06 0.3, scattering by 0.2. From r²SCAN, shallow filled d levels left gaps too narrow, by 1.4 eV in CuCl and 0.5 in ZnO, probably partly because our basis is incomplete. Our DFT code calculates the quasiparticle levels. Our own scripts extrapolate them in plane waves and k-points, interpolate the corrections onto the crystal's denser bands, and for heavy atoms may estimate spin–orbit coupling from its effect in r²SCAN.", "caveats": ["This hexagonal YAlO₃ follows an early report. A later study finds that compound to hold carbonate."]}, "caution": "Some of these results are doubtful; see the notes after them.", "values": {"band_gap_by_G₀W₀_from_r²SCAN_in_eV": 6.22, "least_direct_gap_by_G₀W₀_from_r²SCAN_in_eV": 6.62, "excess_of_the_least_direct_gap_over_the_band_gap_by_G₀W₀_from_r²SCAN_in_eV": 0.39}, "structure": {"cell": {"a": 3.456, "c": 11.365}, "sites": [["Y", "2a", 0, 0, 0], ["Al", "2c", "1/3", "2/3", 0.25], ["O", "2b", 0, 0, 0.25], ["O", "4f", "1/3", "2/3", 0.0916]], "relaxed_in": "r²SCAN", "starting_structure": "a calculated one from the Materials Project"}, "notes_on_the_results": {"notes": ["VASP repeated G₀W₀ from r²SCAN on the ground state's structure, with its own PAW files, on 9 k-points. A band edge lies off that mesh, so the two codes are taken to differ there as they do on it. VASP also repeated the runs that extrapolate the basis, up to a cutoff of 165 eV in the screening, on a coarse mesh. The corrections for finer meshes and higher cutoffs are our DFT code's.", "Band gap by G₀W₀: 6.22 eV with VASP's runs in place of those of our DFT code, against 6.19 from our DFT code alone. The least direct gap is 6.62 eV, against 6.58.", "G₀W₀ was repeated only on a coarser k-mesh and with the smaller bases, with no estimate of the repeat's own error. The corrections for finer meshes and for the largest basis are our DFT code's in both results, and are unchecked."]}, "run_times": {"this_calculation": ["VASP, G₀W₀@r²SCAN quasiparticle energies with their ground state, 3 runs (10 atoms, 9 k-points): from 59 s (304 bands, 100 eV screening cutoff) to 3.3 min (592 bands, 165 eV screening cutoff) on 16 vCPUs, summing to 5.5 min."]}}